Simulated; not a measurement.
{"material": "amorphous Y₀.₇Al₀.₃O₁.₂₉N₀.₁₄ on 4H-SiC", "family": "amorphous insulators on GaN and silicon carbide", "design": {"channel": "4H-SiC", "host": "Y", "guest": "Al", "share": 0.3, "nitrogen": 0.1}, "what": "one periodic stack of amorphous Y₀.₇Al₀.₃O₁.₂₉N₀.₁₄ and 4H-SiC(0001), with two interfaces", "formula": "Al12Y29C120H24N7O63Si120", "method": "Quenched from the melt with the learned potential PET-MAD, and partly relaxed in r²SCAN with the channel's inner planes held. The barriers use this stack's line-up, HSE06 edges for the channel, and dielectric-dependent PBE0 edges for the vibrating glass. The channel is two mirrored halves, whose backs are capped with hydrogen and face each other across a gap.", "check_against_measurements": {"summary": "Barriers for holes were compared with 18 photoemission values from three groups, mostly of simple oxides on GaN. A change of insulator within one group's values was 0.63 eV off, against 1.03 eV for predicting no change, but among the metal oxides alone it was hardly better than predicting no change. Barriers for electrons failed the same check (1.6 eV off, no better than no change), and oxynitrides, the interface's own dipole and the other properties are unchecked.", "properties": {"barrier for holes": {"bar": "missed, with an error in a change of 0.63 eV, where 0.5 was allowed and predicting no change gives 1.03", "least_change_taken_as_resolved": "0.65 eV"}}, "failed": {"barrier for electrons": "an error in a change of 1.63 eV, against a bar of 0.50 and 1.60 for predicting no change"}}, "known_limit": "Against 12 measured cases on GaN and SiC, ten of this method's conduction edges were within about 0.8 eV, as often high as low. MgO's was about 3 eV too low, and that of an oxide of Al and Ti 1.5 eV too high. So a change in the barrier for electrons between insulators was no better than predicting none.", "caveats": ["By our own rule, a cell is partly crystallised if its cations' strongest Bragg peak is over half a perfect crystal's. Glassy ones have 0.15 to 0.4 of it, and some lie between.", "The hybrid's gaps of these glasses can miss those of real films by about 2 eV either way. Silica's is 9.9 eV against a measured 8.9 (Afanas'ev and Stesmans, 2000), and MgO's barriers on GaN are 2.3 eV for holes and 0.1 for electrons, against a measured 1.2 and 2.8 (Supardan and colleagues, 2019)."], "quench_ps": 13.8, "partly_crystallised": false, "strongest_bragg_peak_of_the_cations": 0.308, "barriers_ev": {"electrons": 0.762, "holes": 1.183}, "r2scan_gap_at_one_k_point_ev": 1.248, "largest_force_left_ev_angstrom": 0.176, "structure_from_learned_potential": {"lattice_angstrom": [[9.228, 5.328, 0.0], [-9.228, 5.328, 0.0], [0.0, 0.0, 45.384]], "sites_fractional": [["Si", 0.0036, 0.5073, 0.6047], ["Si", 0.1682, 0.8398, 0.6038], ["Si", 0.9997, 0.003, 0.5957], ["Si", 0.1624, 0.3358, 0.6063], ["Si", 0.3361, 0.6686, 0.603], ["Si", 0.337, 0.1705, 0.6062], ["Si", 0.497, 0.5028, 0.6053], ["Si", 0.6601, 0.8312, 0.6049], ["Si", 0.4992, 0.0012, 0.6038], ["Si", 0.6705, 0.341, 0.6041], ["Si", 0.8348, 0.6739, 0.6032], ["Si", 0.831, 0.1685, 0.605], ["C", 0.1696, 0.6725, 0.5903], ["C", 0.3335, 0.0048, 0.5903], ["C", 0.1685, 0.1709, 0.5915], ["C", 0.3302, 0.4983, 0.5904], ["C", 0.5002, 0.8355, 0.5892], ["C", 0.5, 0.3372, 0.591], ["C", 0.6644, 0.6677, 0.5904], ["C", 0.83, 0.9996, 0.5909], ["C", 0.6669, 0.1703, 0.5903], ["C", 0.8368, 0.507, 0.5902], ["C", 0.0015, 0.837, 0.5888], ["C", 0.9983, 0.3355, 0.591], ["Si", 0.1675, 0.6677, 0.5486], ["Si", 0.3338, 0.0011, 0.5487], ["Si", 0.1683, 0.1684, 0.5482], ["Si", 0.3326, 0.4995, 0.5487], ["Si", 0.4998, 0.8335, 0.5482], ["Si", 0.5001, 0.334, 0.549], ["Si", 0.6652, 0.666, 0.5487], ["Si", 0.8316, 0.9997, 0.5479], ["Si", 0.6668, 0.1678, 0.5487], ["Si", 0.8337, 0.5007, 0.5486], ["Si", 0.0004, 0.8332, 0.5471], ["Si", 0.9998, 0.3342, 0.549], ["C", 0.1667, 0.5, 0.5346], ["C", 0.3333, 0.8333, 0.5346], ["C", 0.1667, 1.0, 0.5346], ["C", 0.3333, 0.3333, 0.5346], ["C", 0.5, 0.6667, 0.5346], ["C", 0.5, 0.1667, 0.5346], ["C", 0.6667, 0.5, 0.5346], ["C", 0.8333, 0.8333, 0.5346], ["C", 0.6667, 1.0, 0.5346], ["C", 0.8333, 0.3333, 0.5346], ["C", 0.0, 0.6667, 0.5346], ["C", 0.0, 0.1667, 0.5346], ["Si", 0.1667, 0.5, 0.4929], ["Si", 0.3333, 0.8333, 0.4929], ["Si", 0.1667, 1.0, 0.4929], ["Si", 0.3333, 0.3333, 0.4929], ["Si", 0.5, 0.6667, 0.4929], ["Si", 0.5, 0.1667, 0.4929], ["Si", 0.6667, 0.5, 0.4929], ["Si", 0.8333, 0.8333, 0.4929], ["Si", 0.6667, 1.0, 0.4929], ["Si", 0.8333, 0.3333, 0.4929], ["Si", 0.0, 0.6667, 0.4929], ["Si", 0.0, 0.1667, 0.4929], ["C", 0.1667, 0.6667, 0.479], ["C", 0.3333, 0.0, 0.479], ["C", 0.1667, 0.1667, 0.479], ["C", 0.3333, 0.5, 0.479], ["C", 0.5, 0.8333, 0.479], ["C", 0.5, 0.3333, 0.479], ["C", 0.6667, 0.6667, 0.479], ["C", 0.8333, 0.0, 0.479], ["C", 0.6667, 0.1667, 0.479], ["C", 0.8333, 0.5, 0.479], ["C", 0.0, 0.8333, 0.479], ["C", 0.0, 0.3333, 0.479], ["Si", 0.1667, 0.6667, 0.4374], ["Si", 0.3333, 0.0, 0.4374], ["Si", 0.1667, 0.1667, 0.4374], ["Si", 0.3333, 0.5, 0.4374], ["Si", 0.5, 0.8333, 0.4374], ["Si", 0.5, 0.3333, 0.4374], ["Si", 0.6667, 0.6667, 0.4374], ["Si", 0.8333, 0.0, 0.4374], ["Si", 0.6667, 0.1667, 0.4374], ["Si", 0.8333, 0.5, 0.4374], ["Si", 0.0, 0.8333, 0.4374], ["Si", 0.0, 0.3333, 0.4374], ["C", 1.0, 0.5, 0.4236], ["C", 0.1667, 0.8333, 0.4236], ["C", 0.0, 0.0, 0.4236], ["C", 0.1667, 0.3333, 0.4236], ["C", 0.3333, 0.6667, 0.4236], ["C", 0.3333, 0.1667, 0.4236], ["C", 0.5, 0.5, 0.4236], ["C", 0.6667, 0.8333, 0.4236], ["C", 0.5, 1.0, 0.4236], ["C", 0.6667, 0.3333, 0.4236], ["C", 0.8333, 0.6667, 0.4236], ["C", 0.8333, 0.1667, 0.4236], ["Si", 1.0, 0.5, 0.3819], ["Si", 0.1667, 0.8333, 0.3819], ["Si", 0.0, 0.0, 0.3819], ["Si", 0.1667, 0.3333, 0.3819], ["Si", 0.3333, 0.6667, 0.3819], ["Si", 0.3333, 0.1667, 0.3819], ["Si", 0.5, 0.5, 0.3819], ["Si", 0.6667, 0.8333, 0.3819], ["Si", 0.5, 1.0, 0.3819], ["Si", 0.6667, 0.3333, 0.3819], ["Si", 0.8333, 0.6667, 0.3819], ["Si", 0.8333, 0.1667, 0.3819], ["C", 0.1667, 0.6667, 0.368], ["C", 0.3333, 0.0, 0.368], ["C", 0.1667, 0.1667, 0.368], ["C", 0.3333, 0.5, 0.368], ["C", 0.5, 0.8333, 0.368], ["C", 0.5, 0.3333, 0.368], ["C", 0.6667, 0.6667, 0.368], ["C", 0.8333, 0.0, 0.368], ["C", 0.6667, 0.1667, 0.368], ["C", 0.8333, 0.5, 0.368], ["C", 0.0, 0.8333, 0.368], ["C", 0.0, 0.3333, 0.368], ["H", 0.1667, 0.6667, 0.3444], ["H", 0.3333, 0.0, 0.3444], ["H", 0.1667, 0.1667, 0.3444], ["H", 0.3333, 0.5, 0.3444], ["H", 0.5, 0.8333, 0.3444], ["H", 0.5, 0.3333, 0.3444], ["H", 0.6667, 0.6667, 0.3444], ["H", 0.8333, 0.0, 0.3444], ["H", 0.6667, 0.1667, 0.3444], ["H", 0.8333, 0.5, 0.3444], ["H", 0.0, 0.8333, 0.3444], ["H", 0.0, 0.3333, 0.3444], ["Si", 0.002, 0.5082, 0.0006], ["Si", 0.1685, 0.8343, 0.0013], ["Si", 0.0023, 0.9994, 0.9956], ["Si", 0.1705, 0.335, 0.9985], ["Si", 0.3351, 0.6685, 0.0005], ["Si", 0.3342, 0.1697, 0.9986], ["Si", 0.4979, 0.5033, 0.9999], ["Si", 0.6664, 0.8317, 0.9982], ["Si", 0.4944, 0.9955, 0.998], ["Si", 0.6654, 0.3338, 0.0077], ["Si", 0.8306, 0.6667, 0.9988], ["Si", 0.8357, 0.1675, 0.9987], ["C", 0.1694, 0.6692, 0.0147], ["C", 0.335, 0.0026, 0.014], ["C", 0.1662, 0.1665, 0.0129], ["C", 0.3334, 0.5014, 0.0144], ["C", 0.502, 0.8358, 0.0132], ["C", 0.4999, 0.3369, 0.0138], ["C", 0.6662, 0.6667, 0.0134], ["C", 0.8345, 0.9999, 0.0121], ["C", 0.6645, 0.1644, 0.0121], ["C", 0.832, 0.5017, 0.0143], ["C", 0.9984, 0.8318, 0.0127], ["C", 0.0008, 0.3365, 0.0126], ["Si", 0.1676, 0.667, 0.0558], ["Si", 0.3333, 0.0002, 0.0553], ["Si", 0.1657, 0.1659, 0.0545], ["Si", 0.3331, 0.5002, 0.0555], ["Si", 0.5003, 0.8339, 0.055], ["Si", 0.499, 0.334, 0.0562], ["Si", 0.6668, 0.6674, 0.0551], ["Si", 0.8345, 1.0, 0.0543], ["Si", 0.666, 0.165, 0.0557], ["Si", 0.8336, 0.5011, 0.0564], ["Si", 0.9996, 0.834, 0.0547], ["Si", 0.0009, 0.3335, 0.0547], ["C", 0.1667, 0.5, 0.0692], ["C", 0.3333, 0.8333, 0.0692], ["C", 0.1667, 1.0, 0.0692], ["C", 0.3333, 0.3333, 0.0692], ["C", 0.5, 0.6667, 0.0692], ["C", 0.5, 0.1667, 0.0692], ["C", 0.6667, 0.5, 0.0692], ["C", 0.8333, 0.8333, 0.0692], ["C", 0.6667, 1.0, 0.0692], ["C", 0.8333, 0.3333, 0.0692], ["C", 0.0, 0.6667, 0.0692], ["C", 0.0, 0.1667, 0.0692], ["Si", 0.1667, 0.5, 0.111], ["Si", 0.3333, 0.8333, 0.111], ["Si", 0.1667, 1.0, 0.111], ["Si", 0.3333, 0.3333, 0.111], ["Si", 0.5, 0.6667, 0.111], ["Si", 0.5, 0.1667, 0.111], ["Si", 0.6667, 0.5, 0.111], ["Si", 0.8333, 0.8333, 0.111], ["Si", 0.6667, 1.0, 0.111], ["Si", 0.8333, 0.3333, 0.111], ["Si", 0.0, 0.6667, 0.111], ["Si", 0.0, 0.1667, 0.111], ["C", 0.1667, 0.6667, 0.1249], ["C", 0.3333, 0.0, 0.1249], ["C", 0.1667, 0.1667, 0.1249], ["C", 0.3333, 0.5, 0.1249], ["C", 0.5, 0.8333, 0.1249], ["C", 0.5, 0.3333, 0.1249], ["C", 0.6667, 0.6667, 0.1249], ["C", 0.8333, 0.0, 0.1249], ["C", 0.6667, 0.1667, 0.1249], ["C", 0.8333, 0.5, 0.1249], ["C", 0.0, 0.8333, 0.1249], ["C", 0.0, 0.3333, 0.1249], ["Si", 0.1667, 0.6667, 0.1664], ["Si", 0.3333, 0.0, 0.1664], ["Si", 0.1667, 0.1667, 0.1664], ["Si", 0.3333, 0.5, 0.1664], ["Si", 0.5, 0.8333, 0.1664], ["Si", 0.5, 0.3333, 0.1664], ["Si", 0.6667, 0.6667, 0.1664], ["Si", 0.8333, 0.0, 0.1664], ["Si", 0.6667, 0.1667, 0.1664], ["Si", 0.8333, 0.5, 0.1664], ["Si", 0.0, 0.8333, 0.1664], ["Si", 0.0, 0.3333, 0.1664], ["C", 1.0, 0.5, 0.1802], ["C", 0.1667, 0.8333, 0.1802], ["C", 0.0, 0.0, 0.1802], ["C", 0.1667, 0.3333, 0.1802], ["C", 0.3333, 0.6667, 0.1802], ["C", 0.3333, 0.1667, 0.1802], ["C", 0.5, 0.5, 0.1802], ["C", 0.6667, 0.8333, 0.1802], ["C", 0.5, 1.0, 0.1802], ["C", 0.6667, 0.3333, 0.1802], ["C", 0.8333, 0.6667, 0.1802], ["C", 0.8333, 0.1667, 0.1802], ["Si", 1.0, 0.5, 0.2219], ["Si", 0.1667, 0.8333, 0.2219], ["Si", 0.0, 0.0, 0.2219], ["Si", 0.1667, 0.3333, 0.2219], ["Si", 0.3333, 0.6667, 0.2219], ["Si", 0.3333, 0.1667, 0.2219], ["Si", 0.5, 0.5, 0.2219], ["Si", 0.6667, 0.8333, 0.2219], ["Si", 0.5, 1.0, 0.2219], ["Si", 0.6667, 0.3333, 0.2219], ["Si", 0.8333, 0.6667, 0.2219], ["Si", 0.8333, 0.1667, 0.2219], ["C", 0.1667, 0.6667, 0.2358], ["C", 0.3333, 0.0, 0.2358], ["C", 0.1667, 0.1667, 0.2358], ["C", 0.3333, 0.5, 0.2358], ["C", 0.5, 0.8333, 0.2358], ["C", 0.5, 0.3333, 0.2358], ["C", 0.6667, 0.6667, 0.2358], ["C", 0.8333, 0.0, 0.2358], ["C", 0.6667, 0.1667, 0.2358], ["C", 0.8333, 0.5, 0.2358], ["C", 0.0, 0.8333, 0.2358], ["C", 0.0, 0.3333, 0.2358], ["H", 0.1667, 0.6667, 0.2594], ["H", 0.3333, 0.0, 0.2594], ["H", 0.1667, 0.1667, 0.2594], ["H", 0.3333, 0.5, 0.2594], ["H", 0.5, 0.8333, 0.2594], ["H", 0.5, 0.3333, 0.2594], ["H", 0.6667, 0.6667, 0.2594], ["H", 0.8333, 0.0, 0.2594], ["H", 0.6667, 0.1667, 0.2594], ["H", 0.8333, 0.5, 0.2594], ["H", 0.0, 0.8333, 0.2594], ["H", 0.0, 0.3333, 0.2594], ["O", 0.3479, 0.6667, 0.6388], ["Y", 0.4393, 0.0723, 0.7992], ["O", 0.4938, 0.9989, 0.6391], ["Y", 0.6759, 0.3165, 0.7333], ["O", 0.1302, 0.1753, 0.8075], ["Y", 0.3128, 0.3277, 0.6768], ["O", 0.2343, 0.9624, 0.8249], ["O", 0.8463, 0.4476, 0.8409], ["O", 0.4739, 0.9822, 0.9613], ["O", 0.8815, 0.3716, 0.8981], ["O", 0.8636, 0.6661, 0.7024], ["O", 0.651, 0.5602, 0.8221], ["Y", 0.8473, 0.7992, 0.8593], ["O", 0.1059, 0.5893, 0.8129], ["O", 0.1554, 0.8453, 0.6396], ["O", 0.9591, 0.7613, 0.8223], ["Y", 0.5818, 0.962, 0.8566], ["Y", 0.2298, 0.7302, 0.6689], ["O", 0.6151, 0.1416, 0.7653], ["O", 0.4854, 0.8898, 0.7986], ["O", 0.1844, 0.8426, 0.9651], ["Y", 0.4589, 0.8902, 0.7316], ["N", 0.2623, 0.6789, 0.7423], ["O", 0.4654, 0.8288, 0.6866], ["O", 0.9922, 0.0979, 0.7564], ["Y", 0.2401, 0.1493, 0.8468], ["O", 0.2308, 0.4146, 0.7663], ["O", 0.7071, 0.509, 0.8886], ["Al", 0.5828, 0.6803, 0.8156], ["O", 0.4649, 0.6139, 0.9134], ["O", 0.0816, 0.5475, 0.6975], ["N", 0.9315, 0.0112, 0.6905], ["O", 0.6774, 0.357, 0.6399], ["Y", 0.3102, 0.6519, 0.7882], ["Al", 0.2722, 0.0302, 0.7238], ["Y", 0.7201, 0.9805, 0.6794], ["N", 0.3505, 0.177, 0.9618], ["O", 0.3414, 0.6673, 0.9644], ["Y", 0.4362, 0.4257, 0.7823], ["O", 0.6335, 0.7003, 0.6901], ["Al", 0.4845, 0.6797, 0.6673], ["Y", 0.8002, 0.9887, 0.9315], ["O", 0.8496, 0.702, 0.6385], ["O", 0.6601, 0.8184, 0.9624], ["O", 0.2381, 0.9727, 0.9146], ["O", 0.0188, 0.5187, 0.6403], ["Y", 0.066, 0.9438, 0.7894], ["O", 0.8151, 0.1201, 0.8567], ["Y", 0.0128, 0.8013, 0.9319], ["Y", 0.4004, 0.7886, 0.9195], ["Y", 0.1545, 0.7573, 0.8473], ["O", 0.5571, 0.6772, 0.7769], ["O", 0.4859, 0.5041, 0.9638], ["Y", 0.7289, 0.0358, 0.7783], ["O", 0.8802, 0.4702, 0.7556], ["O", 0.4937, 0.5145, 0.6421], ["O", 0.3983, 0.5639, 0.8243], ["Al", 0.0754, 0.2561, 0.7791], ["O", 0.3467, 0.7605, 0.8691], ["O", 0.4499, 0.0813, 0.7144], ["N", 0.0038, 0.9916, 0.9577], ["O", 0.8224, 0.655, 0.9627], ["Al", 0.8666, 0.5061, 0.8796], ["O", 0.9955, 0.5335, 0.9659], ["O", 0.2077, 0.5272, 0.9151], ["O", 0.6243, 0.4739, 0.7568], ["O", 0.6446, 0.825, 0.6406], ["O", 0.3429, 0.1807, 0.6423], ["Y", 0.7121, 0.7203, 0.7355], ["O", 0.4238, 0.2668, 0.8125], ["Al", 0.2111, 0.5127, 0.7193], ["O", 0.223, 0.1569, 0.7139], ["O", 0.3724, 0.3346, 0.8741], ["Al", 0.9338, 0.257, 0.8807], ["Al", 0.333, 0.5177, 0.9445], ["O", 0.9113, 0.7604, 0.7625], ["Y", 0.0047, 0.377, 0.9393], ["N", 0.922, 0.2429, 0.8004], ["Al", 0.983, 0.4068, 0.8252], ["Y", 0.5773, 0.3604, 0.8517], ["Y", 0.9674, 0.3376, 0.6718], ["Al", 0.0452, 0.1349, 0.7185], ["O", 0.9879, 0.1876, 0.9101], ["O", 0.9992, 0.6909, 0.8839], ["O", 0.2539, 0.9859, 0.7618], ["Y", 0.9941, 0.8596, 0.6737], ["O", 0.8321, 0.171, 0.9629], ["O", 0.1542, 0.3265, 0.6422], ["N", 0.1843, 0.3488, 0.961], ["O", 0.1708, 0.868, 0.7024], ["O", 0.8266, 0.1559, 0.6405], ["Y", 0.5338, 0.1695, 0.6693], ["Al", 0.976, 0.1639, 0.8338], ["Y", 0.6531, 0.6078, 0.9283], ["O", 0.6771, 0.9193, 0.7363], ["O", 0.7436, 0.2168, 0.694], ["Y", 0.035, 0.6661, 0.7328], ["O", 0.6074, 0.9441, 0.9034], ["N", 0.078, 0.3517, 0.8531], ["Y", 0.3061, 0.5105, 0.8714], ["O", 0.5343, 0.3541, 0.6937], ["O", 0.0998, 0.319, 0.7098], ["O", 0.5359, 0.1362, 0.8451], ["O", 0.3429, 0.5388, 0.6915], ["Al", 0.3297, 0.0109, 0.9492], ["Y", 0.6906, 0.5425, 0.6699], ["Y", 0.8285, 0.5692, 0.7934], ["O", 0.6886, 0.8391, 0.8346], ["O", 0.0045, 0.025, 0.8518], ["O", 0.8276, 0.8116, 0.9078], ["Y", 0.1796, 0.172, 0.9327]]}, "structure_after_r2scan": {"lattice_angstrom": [[9.228, 5.328, 0.0], [-9.228, 5.328, 0.0], [0.0, 0.0, 45.384]], "sites_fractional": [["Si", 0.0032, 0.5043, 0.6052], ["Si", 0.17, 0.8355, 0.6048], ["Si", 0.9993, 0.001, 0.5957], ["Si", 0.1616, 0.3331, 0.6058], ["Si", 0.3351, 0.6667, 0.6033], ["Si", 0.335, 0.1674, 0.6059], ["Si", 0.4952, 0.4995, 0.6055], ["Si", 0.6586, 0.8263, 0.6044], ["Si", 0.5028, 0.0007, 0.6041], ["Si", 0.6692, 0.3377, 0.6047], ["Si", 0.8338, 0.6706, 0.6039], ["Si", 0.8318, 0.1662, 0.6041], ["C", 0.1685, 0.6691, 0.5904], ["C", 0.3345, 0.0019, 0.5909], ["C", 0.1678, 0.1686, 0.5909], ["C", 0.33, 0.4971, 0.5904], ["C", 0.4996, 0.8336, 0.5893], ["C", 0.4993, 0.3346, 0.5912], ["C", 0.664, 0.6641, 0.5904], ["C", 0.8292, 0.9965, 0.5904], ["C", 0.6679, 0.1694, 0.5901], ["C", 0.8361, 0.5041, 0.5908], ["C", 0.0023, 0.8349, 0.5897], ["C", 0.9983, 0.334, 0.5907], ["Si", 0.1674, 0.6672, 0.5488], ["Si", 0.3341, 0.0004, 0.549], ["Si", 0.1679, 0.1678, 0.548], ["Si", 0.3325, 0.4993, 0.5489], ["Si", 0.4996, 0.833, 0.5483], ["Si", 0.5, 0.3335, 0.5492], ["Si", 0.665, 0.6651, 0.5488], ["Si", 0.8315, 0.999, 0.5477], ["Si", 0.667, 0.1679, 0.5487], ["Si", 0.8335, 0.5002, 0.549], ["Si", 0.0006, 0.833, 0.5475], ["Si", 0.9998, 0.3343, 0.549], ["C", 0.1667, 0.5, 0.5346], ["C", 0.3333, 0.8333, 0.5346], ["C", 0.1667, 1.0, 0.5346], ["C", 0.3333, 0.3333, 0.5346], ["C", 0.5, 0.6667, 0.5346], ["C", 0.5, 0.1667, 0.5346], ["C", 0.6667, 0.5, 0.5346], ["C", 0.8333, 0.8333, 0.5346], ["C", 0.6667, 1.0, 0.5346], ["C", 0.8333, 0.3333, 0.5346], ["C", 0.0, 0.6667, 0.5346], ["C", 0.0, 0.1667, 0.5346], ["Si", 0.1667, 0.5, 0.4929], ["Si", 0.3333, 0.8333, 0.4929], ["Si", 0.1667, 1.0, 0.4929], ["Si", 0.3333, 0.3333, 0.4929], ["Si", 0.5, 0.6667, 0.4929], ["Si", 0.5, 0.1667, 0.4929], ["Si", 0.6667, 0.5, 0.4929], ["Si", 0.8333, 0.8333, 0.4929], ["Si", 0.6667, 1.0, 0.4929], ["Si", 0.8333, 0.3333, 0.4929], ["Si", 0.0, 0.6667, 0.4929], ["Si", 0.0, 0.1667, 0.4929], ["C", 0.1667, 0.6667, 0.479], ["C", 0.3333, 0.0, 0.479], ["C", 0.1667, 0.1667, 0.479], ["C", 0.3333, 0.5, 0.479], ["C", 0.5, 0.8333, 0.479], ["C", 0.5, 0.3333, 0.479], ["C", 0.6667, 0.6667, 0.479], ["C", 0.8333, 0.0, 0.479], ["C", 0.6667, 0.1667, 0.479], ["C", 0.8333, 0.5, 0.479], ["C", 0.0, 0.8333, 0.479], ["C", 0.0, 0.3333, 0.479], ["Si", 0.1667, 0.6667, 0.4374], ["Si", 0.3333, 0.0, 0.4374], ["Si", 0.1667, 0.1667, 0.4374], ["Si", 0.3333, 0.5, 0.4374], ["Si", 0.5, 0.8333, 0.4374], ["Si", 0.5, 0.3333, 0.4374], ["Si", 0.6667, 0.6667, 0.4374], ["Si", 0.8333, 0.0, 0.4374], ["Si", 0.6667, 0.1667, 0.4374], ["Si", 0.8333, 0.5, 0.4374], ["Si", 0.0, 0.8333, 0.4374], ["Si", 0.0, 0.3333, 0.4374], ["C", 1.0, 0.5, 0.4236], ["C", 0.1667, 0.8333, 0.4236], ["C", 0.0, 0.0, 0.4236], ["C", 0.1667, 0.3333, 0.4236], ["C", 0.3333, 0.6667, 0.4236], ["C", 0.3333, 0.1667, 0.4236], ["C", 0.5, 0.5, 0.4236], ["C", 0.6667, 0.8333, 0.4236], ["C", 0.5, 1.0, 0.4236], ["C", 0.6667, 0.3333, 0.4236], ["C", 0.8333, 0.6667, 0.4236], ["C", 0.8333, 0.1667, 0.4236], ["Si", 1.0, 0.5, 0.3819], ["Si", 0.1667, 0.8333, 0.3819], ["Si", 0.0, 0.0, 0.3819], ["Si", 0.1667, 0.3333, 0.3819], ["Si", 0.3333, 0.6667, 0.3819], ["Si", 0.3333, 0.1667, 0.3819], ["Si", 0.5, 0.5, 0.3819], ["Si", 0.6667, 0.8333, 0.3819], ["Si", 0.5, 1.0, 0.3819], ["Si", 0.6667, 0.3333, 0.3819], ["Si", 0.8333, 0.6667, 0.3819], ["Si", 0.8333, 0.1667, 0.3819], ["C", 0.1667, 0.6667, 0.368], ["C", 0.3333, 0.0, 0.368], ["C", 0.1667, 0.1667, 0.368], ["C", 0.3333, 0.5, 0.368], ["C", 0.5, 0.8333, 0.368], ["C", 0.5, 0.3333, 0.368], ["C", 0.6667, 0.6667, 0.368], ["C", 0.8333, 0.0, 0.368], ["C", 0.6667, 0.1667, 0.368], ["C", 0.8333, 0.5, 0.368], ["C", 0.0, 0.8333, 0.368], ["C", 0.0, 0.3333, 0.368], ["H", 0.1667, 0.6667, 0.3444], ["H", 0.3333, 0.0, 0.3444], ["H", 0.1667, 0.1667, 0.3444], ["H", 0.3333, 0.5, 0.3444], ["H", 0.5, 0.8333, 0.3444], ["H", 0.5, 0.3333, 0.3444], ["H", 0.6667, 0.6667, 0.3444], ["H", 0.8333, 0.0, 0.3444], ["H", 0.6667, 0.1667, 0.3444], ["H", 0.8333, 0.5, 0.3444], ["H", 0.0, 0.8333, 0.3444], ["H", 0.0, 0.3333, 0.3444], ["Si", 0.0008, 0.5055, 0.0006], ["Si", 0.1666, 0.8314, 0.0021], ["Si", 0.0024, 0.9972, 0.9947], ["Si", 0.17, 0.3334, 0.9984], ["Si", 0.3346, 0.667, 0.0004], ["Si", 0.334, 0.1669, 0.9982], ["Si", 0.4975, 0.5016, 0.0001], ["Si", 0.6662, 0.8291, 0.9983], ["Si", 0.4945, 0.9931, 0.9989], ["Si", 0.6653, 0.3321, 0.0075], ["Si", 0.8304, 0.6647, 0.999], ["Si", 0.8338, 0.1643, 0.9986], ["C", 0.1685, 0.6666, 0.0148], ["C", 0.3342, 0.0004, 0.0143], ["C", 0.1661, 0.1649, 0.0124], ["C", 0.3327, 0.4999, 0.0144], ["C", 0.5019, 0.8331, 0.0134], ["C", 0.4992, 0.3345, 0.0136], ["C", 0.666, 0.6648, 0.0136], ["C", 0.8344, 0.998, 0.0118], ["C", 0.6643, 0.1629, 0.0125], ["C", 0.8316, 0.4998, 0.0145], ["C", 0.9977, 0.8306, 0.0129], ["C", 0.9997, 0.3339, 0.0124], ["Si", 0.1675, 0.6664, 0.0558], ["Si", 0.3331, 1.0, 0.0554], ["Si", 0.1655, 0.1653, 0.0542], ["Si", 0.333, 0.5, 0.0554], ["Si", 0.5002, 0.8332, 0.055], ["Si", 0.499, 0.3337, 0.056], ["Si", 0.6667, 0.6669, 0.0551], ["Si", 0.8346, 0.9996, 0.0541], ["Si", 0.666, 0.165, 0.0557], ["Si", 0.8333, 0.5007, 0.0564], ["Si", 0.9991, 0.8338, 0.0547], ["Si", 0.0007, 0.333, 0.0546], ["C", 0.1667, 0.5, 0.0692], ["C", 0.3333, 0.8333, 0.0692], ["C", 0.1667, 1.0, 0.0692], ["C", 0.3333, 0.3333, 0.0692], ["C", 0.5, 0.6667, 0.0692], ["C", 0.5, 0.1667, 0.0692], ["C", 0.6667, 0.5, 0.0692], ["C", 0.8333, 0.8333, 0.0692], ["C", 0.6667, 1.0, 0.0692], ["C", 0.8333, 0.3333, 0.0692], ["C", 0.0, 0.6667, 0.0692], ["C", 0.0, 0.1667, 0.0692], ["Si", 0.1667, 0.5, 0.111], ["Si", 0.3333, 0.8333, 0.111], ["Si", 0.1667, 1.0, 0.111], ["Si", 0.3333, 0.3333, 0.111], ["Si", 0.5, 0.6667, 0.111], ["Si", 0.5, 0.1667, 0.111], ["Si", 0.6667, 0.5, 0.111], ["Si", 0.8333, 0.8333, 0.111], ["Si", 0.6667, 1.0, 0.111], ["Si", 0.8333, 0.3333, 0.111], ["Si", 0.0, 0.6667, 0.111], ["Si", 0.0, 0.1667, 0.111], ["C", 0.1667, 0.6667, 0.1249], ["C", 0.3333, 0.0, 0.1249], ["C", 0.1667, 0.1667, 0.1249], ["C", 0.3333, 0.5, 0.1249], ["C", 0.5, 0.8333, 0.1249], ["C", 0.5, 0.3333, 0.1249], ["C", 0.6667, 0.6667, 0.1249], ["C", 0.8333, 0.0, 0.1249], ["C", 0.6667, 0.1667, 0.1249], ["C", 0.8333, 0.5, 0.1249], ["C", 0.0, 0.8333, 0.1249], ["C", 0.0, 0.3333, 0.1249], ["Si", 0.1667, 0.6667, 0.1664], ["Si", 0.3333, 0.0, 0.1664], ["Si", 0.1667, 0.1667, 0.1664], ["Si", 0.3333, 0.5, 0.1664], ["Si", 0.5, 0.8333, 0.1664], ["Si", 0.5, 0.3333, 0.1664], ["Si", 0.6667, 0.6667, 0.1664], ["Si", 0.8333, 0.0, 0.1664], ["Si", 0.6667, 0.1667, 0.1664], ["Si", 0.8333, 0.5, 0.1664], ["Si", 0.0, 0.8333, 0.1664], ["Si", 0.0, 0.3333, 0.1664], ["C", 1.0, 0.5, 0.1802], ["C", 0.1667, 0.8333, 0.1802], ["C", 0.0, 0.0, 0.1802], ["C", 0.1667, 0.3333, 0.1802], ["C", 0.3333, 0.6667, 0.1802], ["C", 0.3333, 0.1667, 0.1802], ["C", 0.5, 0.5, 0.1802], ["C", 0.6667, 0.8333, 0.1802], ["C", 0.5, 1.0, 0.1802], ["C", 0.6667, 0.3333, 0.1802], ["C", 0.8333, 0.6667, 0.1802], ["C", 0.8333, 0.1667, 0.1802], ["Si", 1.0, 0.5, 0.2219], ["Si", 0.1667, 0.8333, 0.2219], ["Si", 0.0, 0.0, 0.2219], ["Si", 0.1667, 0.3333, 0.2219], ["Si", 0.3333, 0.6667, 0.2219], ["Si", 0.3333, 0.1667, 0.2219], ["Si", 0.5, 0.5, 0.2219], ["Si", 0.6667, 0.8333, 0.2219], ["Si", 0.5, 1.0, 0.2219], ["Si", 0.6667, 0.3333, 0.2219], ["Si", 0.8333, 0.6667, 0.2219], ["Si", 0.8333, 0.1667, 0.2219], ["C", 0.1667, 0.6667, 0.2358], ["C", 0.3333, 0.0, 0.2358], ["C", 0.1667, 0.1667, 0.2358], ["C", 0.3333, 0.5, 0.2358], ["C", 0.5, 0.8333, 0.2358], ["C", 0.5, 0.3333, 0.2358], ["C", 0.6667, 0.6667, 0.2358], ["C", 0.8333, 0.0, 0.2358], ["C", 0.6667, 0.1667, 0.2358], ["C", 0.8333, 0.5, 0.2358], ["C", 0.0, 0.8333, 0.2358], ["C", 0.0, 0.3333, 0.2358], ["H", 0.1667, 0.6667, 0.2594], ["H", 0.3333, 0.0, 0.2594], ["H", 0.1667, 0.1667, 0.2594], ["H", 0.3333, 0.5, 0.2594], ["H", 0.5, 0.8333, 0.2594], ["H", 0.5, 0.3333, 0.2594], ["H", 0.6667, 0.6667, 0.2594], ["H", 0.8333, 0.0, 0.2594], ["H", 0.6667, 0.1667, 0.2594], ["H", 0.8333, 0.5, 0.2594], ["H", 0.0, 0.8333, 0.2594], ["H", 0.0, 0.3333, 0.2594], ["O", 0.3441, 0.6639, 0.639], ["Y", 0.4342, 0.0881, 0.8007], ["O", 0.5134, 0.0052, 0.6395], ["Y", 0.6495, 0.2782, 0.7363], ["O", 0.1644, 0.1912, 0.7972], ["Y", 0.2992, 0.3206, 0.6767], ["O", 0.2214, 0.9702, 0.8266], ["O", 0.8476, 0.4357, 0.8405], ["O", 0.4749, 0.9794, 0.9626], ["O", 0.8864, 0.3674, 0.8974], ["O", 0.8666, 0.6661, 0.7012], ["O", 0.6555, 0.5616, 0.8338], ["Y", 0.8307, 0.7735, 0.8565], ["O", 0.1119, 0.5723, 0.8138], ["O", 0.1612, 0.8336, 0.6407], ["O", 0.9516, 0.7374, 0.821], ["Y", 0.5569, 0.9374, 0.8572], ["Y", 0.2149, 0.6994, 0.6721], ["O", 0.5866, 0.0921, 0.7649], ["O", 0.4522, 0.873, 0.8037], ["O", 0.1793, 0.8381, 0.9662], ["Y", 0.4452, 0.8805, 0.732], ["N", 0.2516, 0.6691, 0.7431], ["O", 0.4625, 0.8215, 0.6864], ["O", 0.9736, 0.0716, 0.7541], ["Y", 0.2059, 0.1624, 0.8445], ["O", 0.1968, 0.3975, 0.7592], ["O", 0.7044, 0.4902, 0.8925], ["Al", 0.5609, 0.6437, 0.8189], ["O", 0.4538, 0.5919, 0.9124], ["O", 0.0563, 0.5192, 0.7016], ["N", 0.885, 0.9607, 0.6941], ["O", 0.6719, 0.3486, 0.6406], ["Y", 0.3104, 0.643, 0.7883], ["Al", 0.2554, 0.0113, 0.7235], ["Y", 0.6987, 0.9792, 0.6741], ["N", 0.3466, 0.1689, 0.9612], ["O", 0.341, 0.6655, 0.9643], ["Y", 0.3876, 0.3798, 0.7841], ["O", 0.6106, 0.6722, 0.691], ["Al", 0.4733, 0.6662, 0.6676], ["Y", 0.7918, 0.98, 0.9307], ["O", 0.8464, 0.6948, 0.6393], ["O", 0.6627, 0.8137, 0.9625], ["O", 0.2565, 0.9312, 0.9151], ["O", 0.018, 0.5127, 0.641], ["Y", 0.0501, 0.9328, 0.7904], ["O", 0.794, 0.0971, 0.8604], ["Y", 0.0114, 0.7967, 0.932], ["Y", 0.3725, 0.7838, 0.9192], ["Y", 0.15, 0.7545, 0.845], ["O", 0.5384, 0.6214, 0.7805], ["O", 0.4845, 0.5022, 0.9641], ["Y", 0.6897, 0.9894, 0.7845], ["O", 0.8487, 0.456, 0.7567], ["O", 0.487, 0.5065, 0.6423], ["O", 0.3752, 0.5313, 0.8266], ["Al", 0.0525, 0.2337, 0.7756], ["O", 0.3306, 0.74, 0.8692], ["O", 0.4353, 0.0724, 0.7143], ["N", 0.0053, 0.988, 0.9566], ["O", 0.8236, 0.6538, 0.9628], ["Al", 0.8635, 0.4975, 0.8787], ["O", 0.9928, 0.5272, 0.9657], ["O", 0.1998, 0.5258, 0.916], ["O", 0.5567, 0.3379, 0.7725], ["O", 0.6403, 0.8131, 0.64], ["O", 0.3346, 0.1736, 0.642], ["Y", 0.7532, 0.7727, 0.7283], ["O", 0.412, 0.2716, 0.8227], ["Al", 0.1923, 0.4889, 0.7228], ["O", 0.1888, 0.1133, 0.7065], ["O", 0.3299, 0.2926, 0.8824], ["Al", 0.9272, 0.2437, 0.881], ["Al", 0.3324, 0.5166, 0.9445], ["O", 0.8922, 0.7413, 0.7631], ["Y", 0.9985, 0.3691, 0.9395], ["N", 0.9041, 0.2198, 0.7995], ["Al", 0.9797, 0.3934, 0.8242], ["Y", 0.5471, 0.3287, 0.8607], ["Y", 0.9541, 0.3289, 0.6718], ["Al", 0.0214, 0.107, 0.7161], ["O", 0.985, 0.1782, 0.9101], ["O", 0.9914, 0.6852, 0.8816], ["O", 0.2387, 0.9804, 0.7617], ["Y", 0.0006, 0.8543, 0.6733], ["O", 0.8278, 0.1645, 0.9627], ["O", 0.1493, 0.3182, 0.6415], ["N", 0.183, 0.3469, 0.9608], ["O", 0.1643, 0.8441, 0.7034], ["O", 0.8311, 0.15, 0.6395], ["Y", 0.5147, 0.1626, 0.6696], ["Al", 0.9262, 0.1361, 0.8333], ["Y", 0.6515, 0.6076, 0.9287], ["O", 0.6436, 0.8848, 0.7435], ["O", 0.7265, 0.197, 0.6929], ["Y", 0.0191, 0.6507, 0.7354], ["O", 0.5875, 0.9214, 0.9042], ["N", 0.0643, 0.3155, 0.8514], ["Y", 0.2898, 0.5005, 0.8735], ["O", 0.5211, 0.3462, 0.6952], ["O", 0.0846, 0.2899, 0.7059], ["O", 0.5368, 0.1267, 0.8454], ["O", 0.3163, 0.5296, 0.6908], ["Al", 0.3291, 0.0013, 0.9503], ["Y", 0.684, 0.5338, 0.6711], ["Y", 0.7907, 0.5436, 0.7948], ["O", 0.6634, 0.8226, 0.8316], ["O", 0.9688, 0.997, 0.8356], ["O", 0.8254, 0.8078, 0.9059], ["Y", 0.1867, 0.1808, 0.9318]]}, "definitions": "The barrier for holes is the channel's valence edge less the insulator's, and that for electrons is the insulator's conduction edge less the channel's. By our own rule, the glass's valence edge passes over one filled level for every 20 anions, which in oxides usually puts it 0.2 to 0.7 eV under the highest, and with nitrogen can put it further. Its conduction edge passes over up to as many empty levels that are spread over fewer than ten atoms.", "run_times": ["r²SCAN and HSE06 on the channel's crystal (8 atoms): 8 s on 16 vCPUs (Intel Xeon).", "melt, quench and vibrations of the glass with PET-MAD, 6 runs (107 atoms): 1,390 to 1,645 s each on 4 vCPUs (AMD EPYC).", "r²SCAN relaxation of the glass in the DFT code, 6 runs (107 atoms): 167 to 929 s each on 16 vCPUs (Intel Xeon).", "levels of the glass in the DFT code, once with HSE06 and twice with dielectric-dependent PBE0, 6 runs (107 atoms): 273 to 462 s each on 16 vCPUs (Intel Xeon).", "melt and quench of the insulator on the channel with PET-MAD, 10 runs (279 atoms): 945 to 4,989 s each on 16 vCPUs (AMD EPYC).", "r²SCAN relaxation of the stack in the DFT code, 10 runs (375 atoms): 290 to 683 s each on 16 vCPUs (Intel Xeon)."]}